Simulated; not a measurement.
{"formula": "ZnSc2S4", "space_group": "Fd-3m", "property": "relaxed structure and ground state", "method": {"name": "AM05", "program": "VASP 6.6.1", "in_general": "The crystal is relaxed with density functional theory in VASP, a plane-wave PAW code, using AM05, a GGA functional, with spin. DFT starts from a learned potential's guess (PET-MAD or PET-OMat) where that lies near the starting structure, and from the starting structure too where the guess goes far. A few collinear magnetic orders are tried wherever a moment survives, and the relaxation keeps the starting symmetry unless such an order lowers it. All this is at 0 K, for perfectly ordered crystals, without zero-point energy, spin–orbit coupling, a Hubbard U or long-range dispersion forces. VASP gives the energies, forces and stresses, and our own optimiser moves the atoms and the cell, with the stress corrected for the finite cutoff."}, "structure": {"origin_choice": 2, "cell": {"a": 10.417}, "sites": [["Zn", "8a", 0.125, 0.125, 0.125], ["Sc", "16d", 0.5, 0.5, 0.5], ["S", "32e", 0.2546, 0.2546, 0.2546]], "relaxed_in": "AM05", "starting_structure": "a calculated one from the Materials Project", "before_relaxation": {"space_group": "Fd-3m", "origin_choice": 2, "cell": {"a": 10.5}, "sites": [["Zn", "8a", 0.125, 0.125, 0.125], ["Sc", "16d", 0.5, 0.5, 0.5], ["S", "32e", 0.2544, 0.2544, 0.2544]]}}, "values": {"volume_Å3_per_atom": 20.19, "density_g_per_cm3": 3.33, "band_gap_eV": 0.42, "least_direct_gap_eV": 0.42, "magnetic_order": "none"}, "notes_on_the_results": {"notes": ["Relaxed ZnSc₂S₄: space group Fd-3m, 14 atoms in the primitive cell, 20.19 Å³ per atom, 3.33 g/cm³", "Neighbours: Zn has 4 S at 2.34 Å [ZnS₄ tetrahedron]. Sc has 6 S at 2.56 Å [ScS₆ octahedron]. S has 1 Zn at 2.34 Å and 3 Sc at 2.56 Å. The shortest Sc–Sc distance is 3.68 Å.", "Elemental S couldn't be calculated in AM05, so there is no formation energy.", "Magnetism: no moments survive from a start with parallel spins.", "Band gap (AM05): 0.42 eV, direct, at Γ."]}, "run_times": {"this_calculation": ["VASP, AM05 single point, 2 runs (14 atoms): 38 s (16 k-points, spin-polarised, light settings) and 75 s (4×4×4 k-mesh) on 16 vCPUs.", "The learned potential PET-OMat, finite-difference Hessian to precondition DFT's relaxation (14 atoms): 8 s on 4 vCPUs (Intel Xeon).", "VASP, AM05 relaxation (14 atoms, 4×4×4 k-mesh, 3 steps): 94 s on 16 vCPUs (Intel Xeon).", "VASP, AM05 single point with band energies (14 atoms, 4×4×4 k-mesh, bands at 34 k-points): 2.1 min on 16 vCPUs (AMD EPYC).", "Together these used 89 vCPU-minutes."]}}